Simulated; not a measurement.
{"formula": "TiI2Cl", "space_group": "Amm2", "property": "phonon spectrum", "method": {"name": "harmonic phonons by finite displacements in r²SCAN+U+rVV10", "program": "Our DFT code for the forces and phonopy 4.13 for the interpolation, with our own scripts for the force constants and sums", "known_error": "In our tests of r²SCAN, 11 of 136 crystals with a measured structure had an imaginary mode, and in 7 crystals whose lowest mode was at 20i to 73i cm⁻¹, VASP's lay within 9 cm⁻¹ of it."}, "notes": ["In its magnetic state the force constants repeat in a cell 2 times the primitive one, in which modes are counted.", "The LO–TO splitting is from Born charges and ε∞ found by perturbation theory in our DFT code with PBEsol+U, on the crystal as relaxed in PBEsol+U, with a U of 4 eV on Ti, so the longitudinal modes and the highest frequency are less sure than the rest.", "The modes are counted in a larger cell than the crystal's primitive one, and each wave holds several of the crystal's own. So Γ, the zone's boundary and a wave that doubles the cell are here the larger cell's, and no frequency counts as the crystal's value at one of those.", "A negative frequency is an imaginary one.", "Wavevectors q are in the reciprocal axes of the conventional cell.", "The values leave out spin–orbit coupling.", "The remaining notes are on the crystal's structure and ground state.", "In our tests on five chlorides and bromides, the gap in r²SCAN with a U was up to 1.5 eV too narrow.", "r²SCAN+U+rVV10 can choose the wrong magnetic order, or give one to a crystal that really has none.", "A U can give moments to a compound with one d electron that really has none, as it does the metal SrVO₃, and VO₂, whose ions really pair."], "caution": "Some of these results are doubtful; see the notes after them.", "values": {"has_imaginary_modes": null, "highest_frequency_cm-1": 334, "dispersion_in_the_larger_cell_cm-1": {"(ζ, 0, 0)": {"ζ = 0": [0, 0, 0, 23, 23, 33, 38, 39, 57, 64, 67, 68, 72, 72, 72, 77, 78, 80, 90, 91, 95, 96, 111, 111, 117, 117, 131, 131, 137, 140, 153, 159, 172, 173, 177, 184, 192, 192, 203, 205, 226, 241, 251, 287, 317, 321, 323, 331], "ζ = 5/24*": [-10, 14, 21, 34, 36, 38, 40, 43, 54, 60, 65, 66, 67, 68, 77, 79, 79, 81, 88, 92, 98, 98, 105, 107, 115, 117, 130, 130, 136, 138, 159, 162, 168, 169, 181, 185, 194, 194, 201, 205, 238, 239, 247, 287, 312, 316, 321, 323], "ζ = 1/4": [8, 19, 24, 34, 38, 41, 45, 47, 54, 58, 62, 64, 65, 65, 76, 79, 79, 82, 88, 93, 100, 100, 104, 104, 114, 117, 127, 127, 136, 137, 161, 163, 168, 170, 182, 185, 195, 195, 201, 205, 237, 240, 248, 287, 309, 313, 319, 320], "ζ = 1/2": [27, 29, 32, 35, 41, 43, 46, 47, 50, 53, 56, 59, 76, 77, 78, 79, 81, 83, 86, 86, 95, 101, 104, 104, 110, 113, 122, 122, 136, 137, 167, 168, 169, 170, 182, 183, 195, 195, 207, 207, 226, 232, 262, 287, 303, 305, 312, 318]}, "(0, ζ, 0)": {"ζ = 0": [0, 0, 0, 23, 23, 33, 38, 39, 57, 64, 67, 68, 72, 72, 72, 77, 78, 80, 90, 91, 95, 96, 111, 111, 117, 117, 131, 131, 137, 140, 153, 153, 173, 174, 175, 177, 192, 192, 203, 205, 225, 226, 241, 251, 321, 323, 331, 331], "ζ = 1/2*": [-6, 17, 22, 23, 25, 35, 35, 37, 56, 58, 67, 68, 72, 75, 75, 76, 77, 78, 90, 91, 96, 96, 111, 111, 117, 117, 131, 131, 137, 140, 153, 153, 173, 174, 176, 176, 192, 192, 203, 205, 226, 226, 241, 252, 324, 326, 327, 333], "ζ = 1": [-7, 20, 23, 23, 26, 33, 39, 41, 55, 57, 68, 68, 72, 72, 73, 77, 78, 80, 90, 91, 96, 97, 110, 111, 117, 118, 131, 131, 137, 139, 153, 153, 173, 174, 176, 176, 192, 192, 203, 204, 226, 226, 238, 251, 321, 324, 331, 334]}, "(0, 0, ζ)": {"ζ = 0": [0, 0, 0, 23, 23, 33, 38, 39, 57, 64, 67, 68, 72, 72, 72, 77, 78, 80, 90, 91, 95, 96, 111, 111, 117, 117, 131, 131, 137, 140, 153, 153, 172, 173, 175, 177, 192, 192, 203, 206, 225, 226, 251, 255, 317, 321, 330, 331], "ζ = 1/2*": [-6, 17, 22, 23, 25, 35, 35, 37, 56, 58, 67, 68, 72, 75, 75, 76, 77, 78, 90, 91, 96, 96, 111, 111, 117, 117, 131, 131, 137, 140, 153, 153, 173, 174, 176, 176, 192, 192, 203, 205, 226, 226, 241, 252, 324, 326, 327, 333], "ζ = 1": [-7, 20, 23, 23, 26, 33, 39, 41, 55, 57, 68, 68, 72, 72, 73, 77, 78, 80, 90, 91, 96, 97, 110, 111, 117, 118, 131, 131, 137, 139, 153, 153, 173, 174, 176, 176, 192, 192, 203, 204, 226, 226, 238, 251, 321, 324, 331, 334]}}, "density_of_states": {"bin_width_cm-1": 20, "percent_of_modes": [2, 10, 9, 13, 11, 9, 8, 2, 8, 7, 4, 4, 3, 1, 0, 5, 3], "percent_imaginary": 0.1}, "mean_frequency_cm-1": null, "zero_point_energy_meV_per_atom": null, "vibrational_entropy_J_per_K_mol_atoms": null, "isochoric_heat_capacity_J_per_K_mol_atoms": null}, "structure": {"cell": {"a": 6.371, "b": 12.047, "c": 7.105}, "sites": [["Ti", "4c", 0.2591, 0, 0], ["I", "2a", 0, 0, 0.3219], ["I", "2b", 0.5, 0, 0.669], ["I", "4d", 0, 0.1657, 0.8504], ["Cl", "4e", 0.5, 0.1376, 0.1322]], "relaxed_in": "r²SCAN+U+rVV10 (U = 1.4 eV on Ti)", "starting_structure": "a calculated one from the Open Quantum Materials Database"}, "ground_state": {"method": "r²SCAN+U+rVV10", "program": "our DFT code", "energy_above_hull_meV_per_atom": 36, "magnetic_order": "antiferromagnetic"}, "notes_on_the_results": {"notes": ["The force constants are from frozen waves at 8 distinct wavevectors, on a superlattice that is at least 12 Å across. One more wave was calculated, where the interpolation was imaginary.", "It isn't settled whether any mode is imaginary. The lowest calculated mode is 7i cm⁻¹ at q = (0, 1/2, 1/2). That mode's stiffness is within the calculation's noise of zero. It has 76% of its kinetic energy on I, 14% on Ti and 10% on Cl, and moves the atoms mostly along a.", "At Γ the optical modes are at 23, 23, 33, 38, 39, 57, 64, 67, 68, 72, 72, 72, 77, 78, 80, 90, 91, 95, 96, 111, 111, 117, 117, 131, 131, 137, 140, 153, 153, 172, 173, 175, 177, 192, 192, 203, 205, 225, 226, 241, 251, 317, 321, 323 and 331 cm⁻¹. That is without the field of a longitudinal wave, which raises no mode above the highest.", "On the zone's boundary, where a wave doubles the cell, the lowest mode at each point is 7i cm⁻¹ at q = (0, 1/2, 1/2), 15 cm⁻¹ at q = (0, 3/4, 1/4), 15 cm⁻¹ at q = (0, 1/4, 1/4), 27 cm⁻¹ at q = (1/2, 0, 0), 28 cm⁻¹ at q = (1/2, 1/4, 1/4), 29 cm⁻¹ at q = (1/2, 1/2, 1/2) and 30 cm⁻¹ at q = (1/2, 3/4, 1/4).", "The sums over the modes don't count as values, since they need every mode to be real, which is in doubt. With every imaginary mode taken as a real one of the same size, the sums over the zone give a mean frequency of 133 cm⁻¹, a zero-point energy of 24.7 meV per atom, and at 298 K an entropy of 42.7 and a heat capacity of 23.8 J/(K·mol of atoms). The lowest gap in the spectrum runs from 140 to 153 cm⁻¹.", "The forces are those of its calculated antiferromagnetic order at 0 K.", "The dispersion's lines are in the reciprocal axes of the conventional cell, and run from Γ up to the wave that doubles the cell in which modes are counted, so each point also has the modes that are folded onto it. A point with * is interpolated, which is least sure for the lowest branches, and can make a real mode imaginary. At ζ = 0 the longitudinal modes have their shift for that direction. A mode with * that lies below the lowest calculated one may be the interpolation's own error. The moments make some equivalent directions unlike. Each line is only one of those, and its indices don't say which. Here the interpolation may well make the lowest modes too soft."]}, "run_times": {"this_property": ["Our DFT code, r²SCAN+U+rVV10 single point, 248 runs (spin-polarised): from 42 s (32 atoms, 32 k-points) to 9.0 min (64 atoms, 16 k-points) on 16 vCPUs, summing to 16 h.", "Our DFT code, r²SCAN+U+rVV10 single point, 24 runs (128 atoms, 6 k-points, spin-polarised): 3.4 to 14 min each on 32 vCPUs (Intel Xeon), summing to 2.4 h.", "Our DFT code, PBEsol+U single point, 2 runs (32 atoms, 12 k-points, spin-polarised): 9 to 22 s each on 16 vCPUs.", "Our DFT code, PBEsol+U search for the lowest filling of the orbitals (32 atoms, 9 k-points, spin-polarised, light settings): 5.3 min on 16 vCPUs (Intel Xeon).", "Our DFT code, PBEsol+U relaxation, 2 runs (32 atoms, spin-polarised): 73 s (32 k-points, 2 steps) and 93 s (12 k-points, 7 steps) on 16 vCPUs (Intel Xeon).", "Our DFT code, PBEsol+U single point with band energies, 3 runs (32 atoms, 32 k-points, spin-polarised): from 1.7 min (bands at 42 k-points) to 4.7 min (bands at 43 k-points) on 16 vCPUs (Intel Xeon), summing to 8.5 min.", "Our DFT code, PBEsol+U DFPT permittivity and Born charges with their ground state (32 atoms, 18 k-points, spin-polarised): 1.9 h on 32 vCPUs (Intel Xeon).", "phonopy, phonon spectrum and thermal properties from given force constants (16 atoms): 3 s on 4 vCPUs (AMD EPYC).", "phonopy, phonon density of states from given force constants (16 atoms): 1 s on 4 vCPUs (AMD EPYC).", "phonopy, phonon dispersion from given force constants (16 atoms): 1 s on 4 vCPUs (AMD EPYC).", "Together these used 391 vCPU-hours."]}}